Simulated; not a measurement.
{"formula": "K3Na3MgBr8", "space_group": "R-3m", "property": "refractive index and optical absorption", "method": {"name": "r²SCAN+rVV10 by independent particles, moved to HSE06's gap, without excitons, local fields, phonons or spin–orbit coupling", "program": "dft", "known_error": "In our tests on 54 crystals with direct gaps over 1.2 eV, it missed the refractive index measured below the gap by 3% on average, while Abbe numbers were about a quarter too high, and absorption near the edge was often only half the measured."}, "notes": ["The onsets rest on HSE06's gap, which is too narrow in such halides, and leave out excitons, which lower a real edge and so take back part of that error. In our tests on five, that gap lay from 1.5 eV under the measured edge of absorption to 0.3 above it.", "The remaining notes are on the crystal's structure and ground state.", "The gap of a halide in r²SCAN+rVV10 is typically 25 to 35% too narrow, by our tests."], "caution": "Some of these results are doubtful; see the notes after them.", "values": {"refractive_index_at_long_wavelengths": 1.65, "electronic_permittivity": 2.73, "refractive_index_at_589_nm": 1.68, "birefringence_at_long_wavelengths": 0.006, "birefringence_at_589_nm": 0.006, "abbe_number": 38, "onset_of_direct_absorption_at_1_per_μm_eV": 5.45, "onset_above_band_gap_eV": 0.02, "onset_of_direct_absorption_at_10_per_μm_eV": 6.29, "direct_absorption_at_589_nm_per_μm": 0, "efficiency_of_an_ideal_solar_cell_0.5_μm_thick_by_direct_absorption_percent": 0.0}, "structure": {"cell": {"a": 8.495, "c": 22.327}, "sites": [["K", "9d", 0.5, 0, 0.5], ["Na", "9e", 0.5, 0, 0], ["Mg", "3a", 0, 0, 0], ["Br", "6c", 0, 0, 0.2595], ["Br", "18h", 0.1531, 0.8469, 0.0683]], "relaxed_in": "r²SCAN+rVV10", "starting_structure": "a calculated one from the Alexandria database"}, "ground_state": {"method": "r²SCAN+rVV10", "program": "dft", "energy_above_hull_meV_per_atom": 24, "magnetic_order": "none"}, "notes_on_the_results": {"notes": ["Every transition is moved up by 0.59 eV, which makes the least direct gap 5.43 eV, as in HSE06. That is also its band gap.", "The transition across r²SCAN+rVV10's least direct gap, at Γ, is allowed: its Kane energy 2|p|²/m is 4.73 eV, as a mean over polarisations (7.1 across c and 0.00 along c). That is summed over the 2 transitions within about 0.03 eV of the lowest. Another strong transition lies only 0.11 eV higher, and isn't counted.", "Some polarisation reaches 1 per μm at 5.44 eV, and at 5.55 eV all of them do, a spread of 0.11 eV. By axis, it is first reached at 5.44 eV across c and 5.55 eV along c.", "Up to 12 eV, the mean ε₂, smoothed by 0.1 eV, has peaks of 4.7 at 8.8 eV and 5.4 at 10.9 eV.", "Spin–orbit coupling, which is left out, narrows the least direct gap by 0.18 eV, and may move the onsets by as much."]}, "run_times": {"this_property": ["HSE06 single point with band energies (15 atoms, 16 k-points, bands at 2 k-points): 14 s on 16 vCPUs (Intel Xeon).", "r²SCAN+rVV10 single point with independent-particle optics (15 atoms, 50 k-points, 141 bands, k·p interpolation between the k-points): 32 s on 4 vCPUs (AMD EPYC).", "r²SCAN+rVV10 single point with independent-particle optics (15 atoms, 50 k-points, 1 k-point for the optics, 45 empty bands): 36 s on 4 vCPUs (Intel Xeon).", "Together these used 8.3 vCPU-minutes."]}}